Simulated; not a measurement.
{"formula": "Mg2P2O7", "space_group": "C2/m", "property": "point defect", "of": {"defect": "Cl on O's site", "site": ["O", "8j", 0.2264, 0.1524, 0.2203]}, "method": {"name": "r²SCAN supercell at one k-point, searched from several starting structures in PBEsol, corrected for its size, and set against HSE06's band edges", "program": "VASP 6.6.1, with our DFT code for the band edges and the permittivity, and pydefect 0.10.1 for the correction", "known_error": "Twenty donors' levels were 0.15 eV from measured ones on average, but the seven deeper than 0.1 eV were 0.4 off and the worst 1.4; formation energies were 0.5 eV off for Schottky and Frenkel pairs, nearly all in halides, and a like calculation of neutral oxygen vacancies was 0.8 eV off."}, "notes": ["Only the nearest neighbours are listed, so longer bonds may be left out.", "The remaining notes are on the crystal's structure and ground state.", "The gap in r²SCAN is typically 20 to 30% too narrow, by our tests."], "caution": "Some of these results are doubtful; see the notes after them.", "structure": {"cell": {"a": 6.462, "b": 8.288, "c": 4.507, "beta": 103.66}, "sites": [["Mg", "4g", 0, 0.3121, 0], ["P", "4i", 0.2198, 0, 0.4065], ["O", "2c", 0, 0, 0.5], ["O", "4i", 0.3811, 0, 0.7131], ["O", "8j", 0.2264, 0.1524, 0.2203]], "relaxed_in": "r²SCAN", "starting_structure": "a calculated one from the Materials Project"}, "values": {"stable_charges": null, "transition_levels": null, "formation_energy_with_fermi_level_at_valence_band_top_eV": null, "formation_energy_with_fermi_level_in_mid_gap_eV": null}, "ground_state": {"method": "r²SCAN", "program": "our DFT code", "energy_above_hull_meV_per_atom": 0, "magnetic_order": "none"}, "notes_on_the_results": {"notes": ["Charges from +1 to −3 were calculated, in a supercell of 88 atoms whose images lie 9.8 Å apart. There, at one mean-value k-point, away from Γ, VASP relaxed 19 defect structures with PBEsol, and then, with r²SCAN, the best at each charge that the defect held. A relaxation stops, often at its first step in the second functional, once it is predicted to gain under 4 meV more in the first or 8 meV in the second, and that gain is counted. One that runs out of steps may have up to 50 meV left. The size correction (after Kumagai and Oba) uses a static permittivity of 6.1 to 11.6 by axis. Of three sites it is on the one that is lowest at a charge of +1, by 0.41 and 0.93 eV in PBEsol. Its other charges were started only there, and on another site its levels may differ.", "The band edges are HSE06's, by our DFT code, 7.5 eV apart. Aligned by the mean electrostatic potential, HSE06's valence-band top lies 0.88 eV below r²SCAN's, and its conduction-band bottom 0.31 eV above r²SCAN's, whose gap is 6.31 eV with the supercell's settings. Unless it is said below, a deep level stays put while those edges move, so its depth changes by that edge's shift.", "The defect's levels aren't settled, since at a charge of −1, −2 and −3 the whole cell rearranged. Started from the same rearrangement, the perfect supercell gains nothing that matters in PBEsol, so the rearrangement is the defect's own, and reaches too far for this cell.", "The study goes on without counting those runs of the defect, so none of the numbers below is settled. That leaves no calculated state at a charge of −2 and −3, though one there may be stable. It may lie far lower, so any formation energy below may be far too high, and any charge beyond those that were calculated is a guess. As the Fermi level rises through the gap, the defect's charge goes from +1 to −1. (+1/−1) lies 4.55 eV above the valence-band top and 2.94 eV below the conduction-band bottom. It takes more than one electron at once (negative U), and there the charge 0 lies 0.24 eV higher. A missing state could only deepen the donor level.", "At a charge of +1, it has 1 P at 2.04 Å and 2 Mg at 2.40 to 2.59 Å, where O had 1 P at 1.52 Å and 2 Mg at 2.05 to 2.24 Å. At a charge of −1, it has 2 Mg at 2.28 to 2.44 Å and 1 P at 2.47 Å, where O had 1 P at 1.52 Å and 2 Mg at 2.05 to 2.24 Å, and 2 O atoms have moved 0.8 to 1.1 Å off their sites.", "Formation energy, not settled: 2.24 eV with the Fermi level in mid-gap (−1.51 eV at the valence-band top and 0.10 eV at the conduction-band bottom), under the conditions of growth that favour the defect most, with chemical potentials, counted from the elements at 0 K, of −1.31 eV for Cl and −3.24 eV for O, in equilibrium with elemental P, solid MgP₂O₆ from the Materials Project and solid MgCl₂ from the Materials Project. Where the energy is below zero, the defect would form until it had moved the Fermi level.", "At a charge of −1 the defect can capture a hole from the valence-band top, which frees 4.31 eV. Its luminescence isn't settled, since its levels aren't, so these numbers are only for information. The atoms then rearrange, by 10.4 amu^½ Å in mass-weighted distance, and give 2.30 eV to phonons, so the emission peaks at 2.01 eV. Of that relaxation, 0.44 eV is the correction for the cell's size, mostly for the ions' polarisation beyond it. The motion and its forces are only those within the cell. An atom moves by 1.5 Å or more, so that distance is too long if a like site lies nearer. By the forces that set off that motion, the phonons' mean energy is 52 meV, and so the Huang–Rhys factor is 44. That makes the band 0.82 eV wide at half its height in the cold, and 0.93 eV at 300 K. The two states' parabolas cross 0.44 eV up, which is the classical barrier to capture without light. Any error in HSE06's gap passes into these energies. This capture is at the level (0/−1), 4.31 eV above the valence-band top and 3.19 eV below the conduction-band bottom. That isn't among the levels above, since the state at a charge of 0 misses being stable by 0.24 eV where it comes nearest. In that state, with one unpaired electron and 67% of the atoms' spin on one P and one Cl, it has 2 Mg at 2.29 to 2.34 Å and 1 P at 2.45 Å, where O had 1 P at 1.52 Å and 2 Mg at 2.05 to 2.24 Å, and lies 0.5 Å off the site, and 3 O atoms have moved 0.8 to 1.0 Å away from the defect's site.", "At a charge of −1, −2 and −3 at least one starting structure didn't settle, or rearranged the whole cell, and is left out.", "These further numbers aren't settled. States at a charge of −1, −2 and −3 aren't counted, since the whole cell rearranged. If they are counted, then by r²SCAN's own states, at +1, 0, −1, −2 and −3, (+1/−1) lies 3.33 eV below the conduction-band bottom, (−1/−3) lies 1.35 eV below the conduction-band bottom and the uncounted state at a charge of −2 misses being stable by 1.19 eV.", "Another form of this crystal is 4 meV per atom lower, so this one may be unstable to a distortion that this supercell can't hold."]}, "run_times": {"this_property": ["Our DFT code, r²SCAN single point (11 atoms, 80 k-points): 5 s on 4 vCPUs (AMD EPYC).", "Our DFT code, HSE06 single point with band energies (11 atoms, 48 k-points, bands at 2 k-points): 16 s on 16 vCPUs (AMD EPYC).", "Our DFT code, r²SCAN single point with band energies (11 atoms, 192 k-points, bands at 4 k-points): 6 s on 4 vCPUs (AMD EPYC).", "Our DFT code, r²SCAN DFPT Γ-point phonons, permittivity and Born charges with their ground state (11 atoms, 80 k-points, further k-points of its own for the field's response): 13 s on 16 vCPUs (AMD EPYC).", "pydefect, finite-size charge corrections, 22 runs: 2 to 3 s each on 4 vCPUs, summing to 57 s.", "Its runs, timed or not, include those on the perfect crystal, and any on an element, but not those behind its hull of competing phases."]}}